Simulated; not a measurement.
{"formula": "SrCuSb", "space_group": "I4_1md", "property": "plasma frequency and Fermi velocity", "method": {"name": "r²SCAN+rVV10", "program": "The DFT code and BoltzTraP2 26.3.1", "known_error": "In our tests on 28 metals, its plasma frequencies missed the measured ones by 13% in the median and were mostly too high, most of all in the magnets Fe and FeSn, at 1.7 and 2.6 times the measured."}, "notes": ["BoltzTraP2 interpolated the bands from 335 irreducible k-points. The sums over the Fermi surface are at 300 K, without spin–orbit coupling. The plasma frequency is Drude's, unscreened. All electrons are taken to have one mean free path λ, which isn't calculated. Correlations that make electrons heavier are left out."], "caution": "Some of these results are doubtful; see the notes after them.", "structure": {"cell": {"a": 4.479, "c": 15.462}, "sites": [["Sr", "4a", 0, 0, 0], ["Cu", "4a", 0, 0, 0.416], ["Sb", "4a", 0, 0, 0.5832]], "relaxed_in": "r²SCAN+rVV10", "starting_structure": "a calculated one from the Alexandria database"}, "values": {"plasma_frequency_eV": 0.85, "rms_fermi_velocity_1e5_m_per_s": 1.99, "resistivity_times_mean_free_path_1e-16_ohm_m2": 149, "lowest_plasma_frequency_eV": 0.45, "highest_plasma_frequency_eV": 0.99, "resistivity_times_mean_free_path_along_best_axis_1e-16_ohm_m2": 111, "resistivity_times_mean_free_path_along_worst_axis_1e-16_ohm_m2": 475}, "ground_state": {"method": "r²SCAN+rVV10", "program": "dft", "energy_above_hull_meV_per_atom": 59, "magnetic_order": "none"}, "notes_on_the_results": {"notes": ["The plasma frequency is 0.99 eV in the ab plane and 0.45 along c, with a root mean square of 0.85. On their own k-mesh, these sums have 0.18 states per eV and atom at the Fermi level.", "The resistivity times λ is 111 × 10⁻¹⁶ Ω m² in the ab plane and 475 along c, with a harmonic mean of 149.", "In this method it has few carriers, whose number rests on a slight overlap of the bands, so these figures are only rough.", "The remaining notes are on the crystal's structure and ground state.", "The crystal lies 59 meV per atom above another structure of this formula, one from the Materials Project in space group P6_3/mmc.", "The ground state's bands, in r²SCAN+rVV10, touch or overlap only slightly, and that functional can close a real gap."]}, "run_times": {"this_property": ["r²SCAN+rVV10 single point with band energies (6 atoms, 288 k-points, bands at 60 k-points): 26 s on 4 vCPUs (Intel Xeon).", "r²SCAN+rVV10 single point with band energies, 4 runs (6 atoms, 288 k-points): from 9 s (bands at 161 k-points) to 21 s (bands at 320 k-points) on 16 vCPUs (Intel Xeon), summing to 62 s.", "BoltzTraP2, band interpolation and Boltzmann transport, 3 runs (6 atoms, 4 bands): from 2 s (60 irreducible k-points) to 4 s (335 irreducible k-points) on 4 vCPUs (Intel Xeon), summing to 9 s.", "Together these used 19 vCPU-minutes."]}}